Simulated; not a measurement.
{"formula": "C5H5NIBr", "space_group": "P-1", "property": "electric field gradients and quadrupole couplings", "method": {"name": "r²SCAN+rVV10", "program": "dft", "known_error": "In our tests on 74 crystals, 83 quadrupole couplings of various elements lay typically 10% from the measured ones, and within 25% four times in five, though small ones can be far off."}, "notes": ["The gradients are for atoms at rest. Vzz is the tensor's principal value of largest size. A coupling is the size of eQVzz/h, for the isotope's tabulated quadrupole moment Q (Stone, IAEA, INDC(NDS)-0833, 2021). A site's number counts its element's sites in the structure's order.", "Spin–orbit coupling is left out, which can move the gradients at and beside I. In our tests it moved some heavy elements' by next to nothing, and Bi's in Bi₂Se₃ by over half.", "Our tests had no ²H, and no ¹⁴N in a molecule. Where water or a CH₃, NH₃ or NH₄ group turns, a measured coupling is an average, and can be far smaller.", "The remaining notes are on the crystal's structure and ground state.", "In a crystal of molecules, the gap in r²SCAN+rVV10 was typically 35 to 45% narrower than by G₀W₀ in our tests.", "With spin–orbit coupling a gap in r²SCAN+rVV10 is usually too narrow, so it needn't be nearer the real one than the gap without."], "caution": "Some of these results are doubtful; see the notes after them.", "structure": {"cell": {"a": 4.911, "b": 8.37, "c": 9.323, "alpha": 77.47, "beta": 78.81, "gamma": 89.32}, "sites": [["C", "2i", 0.0077, 0.1279, 0.2335], ["C", "2i", 0.0143, 0.439, 0.2883], ["C", "2i", 0.134, 0.5907, 0.815], ["C", "2i", 0.1314, 0.7468, 0.8444], ["C", "2i", 0.1503, 0.165, 0.336], ["H", "2i", -0.0085, 0.9953, 0.785], ["H", "2i", 0.0277, 0.5577, 0.3155], ["H", "2i", 0.2475, 0.4923, 0.8704], ["H", "2i", 0.2679, 0.076, 0.4001], ["H", "2i", 0.2645, 0.338, 0.4372], ["N", "2i", 0.1548, 0.3181, 0.3577], ["I", "2i", 0.5055, 0.2404, 0.6495], ["Br", "2i", 0.3063, 0.7844, 0.9975]], "relaxed_in": "r²SCAN+rVV10", "starting_structure": "a measured one from the Crystallography Open Database"}, "values": {"sites": {"C1": {"Vzz_1e21_V_per_m2": 2.95, "asymmetry": 0.41}, "C2": {"Vzz_1e21_V_per_m2": -3.6, "asymmetry": 0.84}, "C3": {"Vzz_1e21_V_per_m2": 2.62, "asymmetry": 0.27}, "C4": {"Vzz_1e21_V_per_m2": -3.64, "asymmetry": 0.26}, "C5": {"Vzz_1e21_V_per_m2": -3.49, "asymmetry": 0.8}, "H1": {"Vzz_1e21_V_per_m2": 2.79, "asymmetry": 0.07, "isotope": "2H", "quadrupole_coupling_size_MHz": 0.193, "highest_NQR_line_MHz": 0.148}, "H2": {"Vzz_1e21_V_per_m2": 2.68, "asymmetry": 0.08, "isotope": "2H", "quadrupole_coupling_size_MHz": 0.186, "highest_NQR_line_MHz": 0.143}, "H3": {"Vzz_1e21_V_per_m2": 2.83, "asymmetry": 0.06, "isotope": "2H", "quadrupole_coupling_size_MHz": 0.196, "highest_NQR_line_MHz": 0.149}, "H4": {"Vzz_1e21_V_per_m2": 2.67, "asymmetry": 0.06, "isotope": "2H", "quadrupole_coupling_size_MHz": 0.185, "highest_NQR_line_MHz": 0.141}, "H5": {"Vzz_1e21_V_per_m2": 2.66, "asymmetry": 0.15, "isotope": "2H", "quadrupole_coupling_size_MHz": 0.184, "highest_NQR_line_MHz": 0.145}, "N": {"Vzz_1e21_V_per_m2": 1.93, "asymmetry": 0.42, "isotope": "14N", "quadrupole_coupling_size_MHz": 0.954, "highest_NQR_line_MHz": 0.815}, "I": {"Vzz_1e21_V_per_m2": 8.78, "asymmetry": 0.13, "isotope": "127I", "quadrupole_coupling_size_MHz": 146, "highest_NQR_line_MHz": 43.7}, "Br": {"Vzz_1e21_V_per_m2": 77.3, "asymmetry": 0.17, "Vzz_axis": "towards a neighbouring C", "isotope": "79Br", "quadrupole_coupling_size_MHz": 577, "highest_NQR_line_MHz": 290}}}, "ground_state": {"method": "r²SCAN+rVV10", "program": "dft", "energy_above_hull_meV_per_atom": 246, "magnetic_order": "none"}, "notes_on_the_results": {"notes": ["By Löwdin's projections, Br's p orbital along the axis of Vzz holds 1.16 electrons, and the two across it 1.92 each on average. These counts move charge from anions to cations, so they compare only between sites with like neighbours, and to about 0.03 electron. In our tests such counts followed large changes of a gradient, but not always those of about 10%.", "Where the asymmetry is near 1, Vzz's sign and axis say little.", "The remaining notes are on the crystal's structure and ground state.", "Its volume ends 5% smaller than in the measured structure from which it began. The calculation leaves out thermal and zero-point expansion."]}, "run_times": {"this_property": ["r²SCAN+rVV10 single point with electric field gradients (26 atoms, 128 k-points): 14 s on 16 vCPUs (AMD EPYC).", "r²SCAN+rVV10 single point (26 atoms, 128 k-points): 20 s on 16 vCPUs (AMD EPYC).", "Together these used 9.1 vCPU-minutes."]}}